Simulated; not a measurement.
{"material": "amorphous As₄₄Se₅₆", "nominal_atomic_percent": {"As": 44.0, "Se": 56.0}, "how_its_cells_were_made": "A learned potential (a NEP) cooled 6 melts of about 100 atoms (starting temperature 1200 K) at 0.7 K/ps, under 0.3 GPa, and another, PET-MAD, annealed them. VASP, in r²SCAN+rVV10 without spin, then relaxed each glass's atoms and volume at 0 K. The melts were cooled under a load, which was chosen to bring six trial glasses near their measured densities. So fast a quench leaves more disorder than a real glass has, and the composition may really crystallise or unmix.", "cells": 6, "density": {"method": "The volume that VASP's r²SCAN+rVV10 gave after the learned potential's quench.", "known_error": "It was about 4% under the measured density in 32 chalcogenide glasses and films.", "g_per_cm3": 4.42}, "thermal_conductivity": {"method": "Calculated by the harmonic theory of Allen and Feldman, in r²SCAN+rVV10 without spin, by our plane-wave PAW DFT code. That relaxed each cell's atoms again at its volume, to 0.003 eV/Å, and found its force constants by perturbation theory, at 300 eV and Γ. They were interpolated to 4×4×4 wavevectors, with the long-ranged forces of the Born charges. Those forces are left out in cell 1, where the filled and empty levels at that k-point, which may be a defect's, lie within 0.5 eV, and the levels there are smeared by 0.05 eV. A mode's diffusivity sums its couplings to the others by the heat flux, and we gave that sum's delta function a Gaussian's standard deviation of 0.39 meV, which is four spacings of the lower half of the modes. The modes have Bose–Einstein statistics, and the structure is frozen at every temperature. Anharmonicity, the long free paths of sound waves, any electrons' heat and a film's interfaces are left out.", "known_error": "It usually reads low, and it failed its check on changes. For about 35 chalcogenide glasses and films at room temperature, it gave a median of about 0.75 of the measured value, and 0.6 to 1.15 for eight in ten. Most bulk selenides read about 0.7, as did Ge₂Sb₂Te₅, the best-measured film, while one laboratory's films and two Te-rich glasses mostly read high. It followed the changes among bulk Ge–Ga–Se glasses, but among like tellurides it did worse than assuming none. Other temperatures are unchecked, and many such glasses soften or crystallise below 600 K.", "numerical_tests": "In tests on about ten chalcogenide cells, another k-point moved the value at 300 K by up to 4%, and the recommended 500 eV by about 1% at most. Leaving out the Born charges' forces lowered it by 2 to 6%. VASP's force constants, with our own sum, gave 7% more in one cell. Twice the atoms moved GeSe₂'s by −1 ± 3%.", "cautions": ["Some of these results are doubtful; see the notes after them."], "at_300_k_w_per_m_k": 0.154, "its_standard_error_over_the_cells": 0.003, "by_cell_at_300_k_w_per_m_k": {"1": 0.157, "2": 0.151, "3": 0.159, "4": 0.15, "5": 0.165, "6": 0.145}, "thermal_diffusivity_at_300_k_mm2_per_s": 0.114, "by_temperature_w_per_m_k": {"100 K": 0.137, "150 K": 0.147, "200 K": 0.151, "250 K": 0.153, "300 K": 0.154, "400 K": 0.156, "500 K": 0.156, "600 K": 0.157}, "notes_on_the_results": {"cautions": ["In cell 3, some interpolated modes away from Γ are imaginary, and are left out."]}}, "minimum_thermal_conductivity": {"method": "Cahill and Pohl's formula, for comparison, with the speeds of sound from Voigt's averages of VASP's r²SCAN+rVV10 elastic constants. For those a learned potential proposed how the ions follow a strain.", "known_error": "It reads high. For about 35 chalcogenides, the value at 300 K was a median 1.3 times the measured one, and 1.1 to 2.1 for eight in ten. Such cells' Young's moduli average about 14% under the measured ones, so the speeds are probably a little low.", "longitudinal_and_transverse_speeds_km_per_s": [2.19, 1.16], "at_300_k_w_per_m_k": 0.26, "at_high_temperature_w_per_m_k": 0.27}, "thermodynamics": {"method": "Our harmonic sums over the same r²SCAN+rVV10 modes of our DFT code, at constant volume.", "known_error": "They weren't checked against measurements. They leave out anharmonicity, expansion, the glass transition and the configurational entropy.", "heat_capacity_j_per_g_k": {"100 K": 0.225, "150 K": 0.269, "200 K": 0.289, "250 K": 0.301, "300 K": 0.307, "400 K": 0.314, "500 K": 0.317, "600 K": 0.319}, "vibrational_entropy_at_300_k_j_per_k_and_mole_of_atoms": 41.7, "zero_point_energy_mev_per_atom": 26.3}, "vibrations": {"method": "Our sums over the same harmonic r²SCAN+rVV10 modes and Allen–Feldman diffusivities of our DFT code, with the cells pooled. A participation ratio is 1 where all atoms share a mode's energy equally.", "known_error": "They weren't checked against measurements. In four cells of various glasses, VASP's wavenumbers agreed within about 5 cm⁻¹ (root mean square). So small a cell describes the lowest band poorly, and overstates a localised mode's participation ratio.", "columns": ["per cent of the modes", "their mean diffusivity in mm²/s", "per cent of the conductivity at 300 K", "their mean participation ratio at Γ", "per cent of the infrared intensity at Γ, by the Born charges of cells 2, 3, 4, 5 and 6"], "by_wavenumber_per_cm": {"0 to 20": [3.0, 0.418, 11.7, 0.41, 0.2], "20 to 40": [9.2, 0.274, 23.2, 0.48, 0.7], "40 to 60": [10.8, 0.199, 19.8, 0.47, 1.6], "60 to 80": [10.2, 0.153, 14.4, 0.45, 2.6], "80 to 100": [9.3, 0.113, 9.6, 0.42, 2.4], "100 to 120": [8.2, 0.088, 6.5, 0.37, 2.5], "120 to 140": [6.1, 0.049, 2.7, 0.27, 2.2], "140 to 160": [2.5, 0.017, 0.4, 0.13, 1.4], "160 to 180": [0.5, 0.003, 0.0, 0.04, 1.6], "180 to 200": [2.7, 0.026, 0.6, 0.09, 16.8], "200 to 220": [6.8, 0.041, 2.4, 0.18, 29.2], "220 to 240": [10.2, 0.041, 3.5, 0.25, 20.1], "240 to 260": [11.6, 0.036, 3.4, 0.25, 10.3], "260 to 280": [7.6, 0.028, 1.7, 0.19, 6.4], "280 to 300": [1.1, 0.014, 0.1, 0.08, 2.1], "300 to 320": [0.1, 0.0, 0.0, 0.03, 0.0]}}, "dielectric_response": {"method": "Perturbation theory in r²SCAN+rVV10 by our DFT code, on one shifted k-point, with the ions' part from the harmonic modes at Γ. One soft mode can dominate that part in a cell, so these are medians over cells 2, 3, 4, 5 and 6.", "known_error": "These weren't checked against measurements, and defect levels in a quenched cell's gap can inflate them. In 99 chalcogenide cells the electronic constant was a median 6% above that of a method in VASP, and the static one 9%. In cells 4 and 6, the program warned that the k-points may be too few for this response.", "electronic_dielectric_constant": 8.46, "static_dielectric_constant": 12.1, "mean_born_charges_e": {"As": 1.5, "Se": -1.18}}, "run_times": ["r²SCAN+rVV10 relaxation, perturbation theory and Allen–Feldman sums in our DFT code (100 atoms): 1,061 s on 16 vCPUs (AMD EPYC).", "r²SCAN+rVV10 relaxation, perturbation theory with a field and Allen–Feldman sums in our DFT code, 5 runs (100 atoms): 947 to 1,128 s each on 16 vCPUs (AMD EPYC)."]}